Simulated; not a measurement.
{"formula": "Y6Te3Se2", "space_group": "R-3m", "property": "band gap", "method": {"name": "HSE06, without phonons or spin–orbit coupling", "program": "dft", "known_error": "In our tests HSE06 left no gap in two magnets that are measured to have one of about 1 eV or more."}, "notes": ["The calculation keeps the crystal's symmetry, so it could miss a gap that needs orbitals or charges to order, or atoms to pair."], "caution": "The crystal's structure or ground state is in some doubt; see the notes after the results.", "structure": {"cell": {"a": 4.128, "c": 62.264}, "sites": [["Y", "6c", 0, 0, 0.093], ["Y", "6c", 0, 0, 0.1893], ["Y", "6c", 0, 0, 0.3628], ["Te", "3a", 0, 0, 0], ["Te", "6c", 0, 0, 0.2722], ["Se", "6c", 0, 0, 0.4512]], "relaxed_in": "r²SCAN+rVV10", "starting_structure": "a calculated one from the Alexandria database"}, "values": {"band_gap_eV": 0.0}, "ground_state": {"method": "r²SCAN+rVV10", "program": "dft", "energy_above_hull_meV_per_atom": 75, "band_gap_eV": 0.0, "band_gap_with_spin_orbit_eV": 0.0, "magnetic_order": "ferromagnetic", "kind_of_order_is_decided_in_this_method": false}, "notes_on_the_results": {"notes": ["Neither spin has a gap at the Fermi level in HSE06.", "The remaining notes are on the crystal's structure and ground state.", "The magnetic order is undecided, since the lowest states are too close to rank with confidence. DFT often gives a metal weak moments that the real one lacks, so this one's may not be real."]}, "run_times": {"this_property": ["HSE06 single point with band energies (11 atoms, 49 k-points, bands at 13 k-points, spin-polarised): 1.7 min on 16 vCPUs (Intel Xeon)."]}}